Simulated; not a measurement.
{"formula": "Sr3Fe2TeO9", "space_group": "P-3c1", "property": "orbital make-up of the electronic states", "method": {"name": "r²SCAN+U (U = 2.5 eV on Fe), with Löwdin's projections of the states", "program": "our DFT code", "known_error": "In our tests on eleven compounds of Cr to Ni, VASP's U, which acts on other orbitals than our DFT code's, gave the d states 1 to 9 points more of the valence edge, in one made the lowest empty state another band's, and moved the d states' centre up by up to 0.4 eV and the anion's p down by up to 0.6 in the five where those were compared, while another choice of orbitals often changes a share by 10 to 60% of itself."}, "notes": ["Our DFT code projects the states on free atoms' orbitals, made orthogonal by Löwdin's method, and our own script averages over energy, so counts and shares are approximate.", "A shell's centre is the mean energy of the middle 80% of its filled states, over all its element's atoms, and its marks are the means around their 10% and 90% points. Its count includes its share of the bonds, so a formally empty shell has one too.", "What a shell has below the lowest energy that is counted, as in the 2s bands of N, O and F, is left out, so its count can be short.", "Energies are from the valence-band top, and states are counted down to −12 eV, or −17 for Te 5s. A shell may have gaps between its marks, so its centre is a mean and needn't be a level. Weight in a distant band can pull a mark far out, and the centre too.", "The U lowers the filled states of the shell that it acts on and raises the empty ones, so these figures depend on its size.", "The shares of the highest filled and the lowest empty state are means over any states that are degenerate with them. Those within 0.3 eV can differ, since a flatter band nearby can outweigh that state.", "The rest of the states lies in shells that aren't named, such as most elements' outer s, or in no orbital, as between the atoms. Most metals' empty p shells aren't projected on, so their neighbours' counts and shares take in part of that weight.", "The empty d shell of Sr is projected on for the shares, and not for the counts.", "The d shell of Sr is wide enough to take in part of the neighbours' states, so its weight in the filled states can be too high.", "These states are calculated without spin–orbit coupling, which would split Te 5p.", "The remaining notes are on the crystal's structure and ground state.", "In our tests on oxides, the gap in r²SCAN with a U missed measured ones by 0.5 eV on average, and was about as often too wide as too narrow.", "r²SCAN+U can choose the wrong magnetic order, or give one to a crystal that really has none."], "values": {"filled_shells": {"Fe 3d": {"electrons_per_atom": 5.7, "centre_eV": -5.02, "lower_mark_eV": -6.4, "upper_mark_eV": -1.1}, "Te 5s": {"electrons_per_atom": 0.7, "centre_eV": -9.61, "lower_mark_eV": -10.0, "upper_mark_eV": -7.4}, "Te 5p": {"electrons_per_atom": 1.2, "centre_eV": -5.63, "lower_mark_eV": -6.6, "upper_mark_eV": -3.1}, "O 2p": {"electrons_per_atom": 5.2, "centre_eV": -2.16, "lower_mark_eV": -5.4, "upper_mark_eV": -0.5}}, "shares_within_0.3_eV_of_the_valence_band_top_percent": {"O 2p": 84, "Fe 3d": 12, "Sr 4d": 2, "the rest": 3}, "shares_within_0.3_eV_of_the_conduction_band_bottom_percent": {"Fe 3d": 84, "O 2p": 11, "Te 5s": 2, "Sr 4d": 1, "the rest": 2}, "shares_of_the_highest_filled_state_percent": {"O 2p": 83, "Fe 3d": 14, "Sr 4d": 1, "the rest": 2}, "shares_of_the_lowest_empty_state_percent": {"Fe 3d": 79, "O 2p": 10, "Te 5s": 4, "the rest": 6}}, "structure": {"cell": {"a": 5.596, "c": 13.686}, "sites": [["Sr", "2a", 0, 0, 0.25], ["Sr", "4d", "1/3", "2/3", 0.0886], ["Fe", "4d", "1/3", "2/3", 0.3246], ["Te", "2b", 0, 0, 0], ["O", "6f", 0.4642, 0, 0.25], ["O", "12g", 0.1238, 0.3227, 0.9197]], "relaxed_in": "r²SCAN+U (U = 2.5 eV on Fe)", "starting_structure": "a calculated one from the Open Quantum Materials Database"}, "ground_state": {"method": "r²SCAN+U", "program": "our DFT code", "energy_above_hull_meV_per_atom": 0, "magnetic_order": "antiferromagnetic"}, "run_times": {"this_property": ["Our DFT code, r²SCAN+U single point with density of states, 2 runs (30 atoms, 75 k-points, 576-point k-mesh for the density of states, spin-polarised): 2.8 to 3.0 min each on 16 vCPUs (AMD EPYC).", "Of these, the runs added for the analysis of the shells (methods run: r²SCAN+U) used 48 vCPU-minutes.", "Of these, the runs added for the analysis of the band edges (methods run: r²SCAN+U) used 45 vCPU-minutes.", "A calculation may also rest on runs that weren't added for it."]}}